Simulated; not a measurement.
{"formula": "Co2FeV3(PO4)6", "space_group": "P1", "property": "band gap", "method": {"name": "HSE06, without phonons or spin–orbit coupling", "program": "dft", "known_error": "In our tests on 44 magnetic insulators of 3d metals, HSE06 missed the measured gap, mostly an edge of absorption, by 0.7 eV on average, and was usually too wide."}, "notes": ["The least direct gap is taken within one spin.", "HSE06's band edges were sought on its k-mesh, at points where the ground state's bands lie at or near their edges, and where its own levels pointed to a narrower gap. So a place that symmetry doesn't fix is usually taken from those bands, and is only rough.", "HSE06 can hold up moments and open a false gap in a compound that is really a metal, as many with one d electron or a mixed valence are.", "Coordinates of k are in the reciprocal axes of the conventional cell.", "The remaining notes are on the crystal's structure and ground state.", "r²SCAN+U can choose the wrong magnetic order, or give one to a crystal that really has none.", "With a U, an order of the d orbitals can distort a crystal far more than it really does."], "caution": "The crystal's structure or ground state is in some doubt; see the notes after the results.", "structure": {"cell": {"a": 8.396, "b": 8.411, "c": 8.417, "alpha": 60.92, "beta": 60.94, "gamma": 60.93}, "sites": [["Co", "1a", 0, 0, 0], ["Co", "1a", 0.4997, 0.4998, 0.4987], ["Fe", "1a", 0.3571, 0.3569, 0.3563], ["V", "1a", 0.1433, 0.1432, 0.1442], ["V", "1a", 0.6393, 0.6426, 0.6404], ["V", "1a", 0.8562, 0.8559, 0.8563], ["P", "1a", 0.0424, 0.7502, 0.4576], ["P", "1a", 0.2492, 0.5439, 0.9569], ["P", "1a", 0.4563, 0.0434, 0.7502], ["P", "1a", 0.5436, 0.9565, 0.2485], ["P", "1a", 0.7508, 0.4569, 0.044], ["P", "1a", 0.9569, 0.2497, 0.5437], ["O", "1a", 0.0046, 0.1795, 0.3826], ["O", "1a", 0.0612, 0.9142, 0.2594], ["O", "1a", 0.0855, 0.7416, 0.937], ["O", "1a", 0.1133, 0.3138, 0.5089], ["O", "1a", 0.1803, 0.3825, 0.0033], ["O", "1a", 0.239, 0.591, 0.4488], ["O", "1a", 0.2575, 0.0619, 0.914], ["O", "1a", 0.3128, 0.5102, 0.113], ["O", "1a", 0.3823, 0.0037, 0.1776], ["O", "1a", 0.4088, 0.5546, 0.7593], ["O", "1a", 0.4481, 0.2387, 0.5906], ["O", "1a", 0.4919, 0.885, 0.688], ["O", "1a", 0.5072, 0.1139, 0.3116], ["O", "1a", 0.5529, 0.7601, 0.4066], ["O", "1a", 0.5918, 0.447, 0.2407], ["O", "1a", 0.6161, 0.9959, 0.8225], ["O", "1a", 0.6915, 0.4907, 0.8854], ["O", "1a", 0.7418, 0.9389, 0.0847], ["O", "1a", 0.7596, 0.4093, 0.5529], ["O", "1a", 0.8218, 0.6176, 0.9972], ["O", "1a", 0.8836, 0.6892, 0.4917], ["O", "1a", 0.915, 0.2582, 0.0654], ["O", "1a", 0.9384, 0.0856, 0.7411], ["O", "1a", 0.9946, 0.8224, 0.6173]], "relaxed_in": "r²SCAN+U (U = 2.3 eV on Co, 2.5 eV on Fe and 1 eV on V)", "starting_structure": "a calculated one from the Alexandria database"}, "values": {"band_gap_eV": 1.56, "gap_type": "indirect, but nearly direct", "valence_top_at": "zone-boundary point k = (0.5, 0.5, 0.5)", "conduction_bottom_at": "near k = (0, 0.33, −0.33)", "least_direct_gap_eV": 1.58, "least_direct_gap_at": "near k = (0, 0.33, −0.33)", "sizes_of_the_largest_moments_within_atomic_spheres_μB": {"Fe": 4.05, "Co": 2.71, "V": 1.51}}, "ground_state": {"method": "r²SCAN+U", "program": "dft", "energy_above_hull_meV_per_atom": 12, "band_gap_eV": 0.35, "magnetic_order": "ferrimagnetic", "kind_of_order_is_decided_in_this_method": false}, "notes_on_the_results": {"notes": ["Both edges belong to the majority spin.", "The remaining notes are on the crystal's structure and ground state.", "The crystal's structure is within 0.1 Å of space group R3.", "The crystal's relaxation began in space group R3 with 36 atoms in the primitive cell, and didn't keep that symmetry.", "The magnetic order is undecided, since the lowest states are too close to rank with confidence.", "The gap depends on the order: in r²SCAN+U and on the same k-points, another state, with opposed spins and no net moment, has a gap that is 0.07 eV wider."]}, "run_times": {"this_property": ["HSE06 single point with band energies (36 atoms, 3×3×3 k-mesh, bands at 10 k-points, spin-polarised): 4.1 min on 32 vCPUs (AMD EPYC)."]}}